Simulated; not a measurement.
{"formula": "Ba3SrSb2O9", "space_group": "P-1", "property": "point defect", "of": {"defect": "Si on Sb's site", "site": ["Sb", "2i", 0.3591, 0.6874, 0.1562]}, "method": {"name": "r²SCAN supercell at one k-point, searched from several starting structures in PBEsol, relaxed in VASP, given its energies by single points in our DFT code, corrected for its size, and set against HSE06's band edges", "program": "VASP 6.6.1 for the supercells' structures, with our DFT code for their energies, our DFT code for the band edges and the permittivity, and pydefect 0.10.1 for the correction", "known_error": "Twenty-four acceptors' levels were 0.26 eV from measured ones on average, and mostly too deep, and localised holes were up to 0.8 eV too deep; formation energies were 0.5 eV off for Schottky and Frenkel pairs, nearly all in halides, and a like calculation of neutral oxygen vacancies was 0.8 eV off. All those tests but the oxygen vacancies' had VASP's energies for the supercells, and not our DFT code's. The cells weren't relaxed again in our DFT code, which would usually change the energies only slightly. A capture's relaxation and emission peak are more sensitive to that."}, "notes": ["The remaining notes are on the crystal's structure and ground state.", "The gap in r²SCAN is typically 20 to 30% too narrow, by our tests."], "caution": "Some of these results are doubtful; see the notes after them.", "values": {"host_band_gap_eV": 5.12, "stable_charges": null, "transition_levels": [{"charges": "+1/0", "above_valence_band_eV": null, "below_conduction_band_eV": null}, {"charges": "0/-1", "above_valence_band_eV": 1.96, "below_conduction_band_eV": 3.16, "kind": "hole localised at the defect"}], "formation_energy_with_fermi_level_at_valence_band_top_eV": {"+1": null, "0": 2.23, "-1": 4.19}, "formation_energy_with_fermi_level_in_mid_gap_eV": 1.63, "growth_for_these_energies": {"favours_the_defect": "most", "chemical_potentials_from_elements_at_0_K_eV": {"Si": -8.0, "Sb": -3.55}, "in_equilibrium_with": ["O₂ gas at 1000 K and 1 bar", "solid Ba₂SiO₄ from the Materials Project", "solid BaSrSiO₄ (structure by analogy)"]}, "unpaired_electrons": {"+1": 0, "0": 1, "-1": 0}, "capture_of_a_carrier": {"charge_before": 0, "captures": "electron", "zero_phonon_line_eV": 3.16, "relaxation_energy_eV": 1.39, "mean_phonon_energy_meV": 62, "huang_rhys_factor": null, "classical_barrier_to_nonradiative_capture_eV": 0.57, "emission_peak_if_radiative_eV": 1.77, "emission_width_at_300_K_eV": 0.76}}, "structure": {"cell": {"a": 6.114, "b": 6.118, "c": 15.173, "alpha": 90.17, "beta": 91.99, "gamma": 119.79}, "sites": [["Ba", "2i", 0.0115, 1.005, 0.2498], ["Ba", "2i", 0.3087, 0.6465, 0.9067], ["Ba", "2i", 0.3567, 0.6781, 0.5976], ["Sr", "1a", 0, 0, 0], ["Sr", "1b", 0, 0, 0.5], ["Sb", "2i", 0.3087, 0.6493, 0.344], ["Sb", "2i", 0.3591, 0.6874, 0.1562], ["O", "2i", 0.0542, 0.5641, 0.2346], ["O", "2i", 0.0815, 0.327, 0.3939], ["O", "2i", 0.1761, 0.8421, 0.3981], ["O", "2i", 0.1774, 0.3999, 0.0767], ["O", "2i", 0.2756, 0.908, 0.0906], ["O", "2i", 0.3131, 0.1996, 0.891], ["O", "2i", 0.4151, 0.2602, 0.5713], ["O", "2i", 0.4378, 0.486, 0.2544], ["O", "2i", 0.5151, 0.9468, 0.2612]], "relaxed_in": "r²SCAN", "starting_structure": "a measured one from the Crystallography Open Database"}, "ground_state": {"method": "r²SCAN", "program": "our DFT code", "energy_above_hull_meV_per_atom": 0, "magnetic_order": "none"}, "notes_on_the_results": {"notes": ["Charges from +3 to −1 were calculated, in a supercell of 90 atoms whose images lie 10.6 Å apart. There, at one mean-value k-point, away from Γ, VASP relaxed 18 defect structures with PBEsol, and then, with r²SCAN, the best at each charge that the defect held. A relaxation stops, often at its first step in the second functional, once it is predicted to gain under 4 meV more in the first or 8 meV in the second, and that gain is counted. One that runs out of steps may have up to 50 meV left. The size correction (after Kumagai and Oba) uses a static permittivity of 16 to 28 by axis. Of two sites it is on the one that is lowest at a charge of −1, by 0.19 eV in PBEsol. Its other charges were started only there, and on another site its levels may differ.", "Aligned by the mean electrostatic potential, HSE06's valence-band top lies 0.80 eV below r²SCAN's, and its conduction-band bottom 0.24 eV above r²SCAN's, whose gap is 4.09 eV with the supercell's settings. These values leave out spin–orbit coupling, which hardly changes the ground state's gap. Unless it is said below, a deep level stays put while those edges move, so its depth changes by that edge's shift.", "The formation energies and levels are from single points in our DFT code with r²SCAN, at the same k-point, on the structures that VASP relaxed: the perfect cell's and the defect's at charges of +3, +2, +1, 0 and −1, and also as the trapped hole distorts it. The elements' energies are our DFT code's too, as the chemical potentials are. The structures, the spins, the orbitals that decide which states count and the relaxation that follows a capture are VASP's. So are r²SCAN's own gap and band edges above, and the energy by which the perfect crystal traps a carrier, which therefore compares only roughly with the energies here.", "At the level (0/−1) the hole is localised on a pair of O that were 2.52 Å apart. Its energy is taken from the orbital that it empties, in the distorted cell with that orbital filled, since r²SCAN would spread it out, and moves with the valence-band top from r²SCAN to HSE06.", "At a charge of −1, it has 5 O at 1.66 to 1.96 Å, where Sb had 6 O at 1.93 to 2.13 Å (of which 1 O is now 2.78 Å away), and lies 0.3 Å off the site. At a charge of +2, with one unpaired electron and 66% of the atoms' spin on three O, it has 6 O at 1.67 to 1.88 Å, where Sb had 6 O at 1.93 to 2.13 Å, and one O atom has moved 1.0 Å off its site, and two O have formed a bond of 1.49 Å. At a charge of 0 the defect has the localised hole. It is shared by two O, which close from 2.52 to 2.22 Å and hold 47% and 41% of its orbital. Another bond of 1.96 Å, between one O and one Si, shortens by 0.16 Å.", "At a charge of 0 the defect can capture an electron from the conduction-band bottom, which frees 3.16 eV. The atoms then move, by 5.5 amu^½ Å in mass-weighted distance, and give 1.39 eV to phonons, so the emission peaks at 1.77 eV. Of that relaxation, 0.36 eV is the correction for the cell's size, mostly for the ions' polarisation beyond it. The motion and its forces are only those within the cell. By the forces that set off that motion, the phonons' mean energy is 62 meV, and so the Huang–Rhys factor is 22. That makes the band 0.69 eV wide at half its height in the cold, and 0.76 eV at 300 K. The two states' parabolas cross 0.57 eV up, which is the classical barrier to capture without light. Any error in HSE06's gap passes into these energies. Stiff modes rule the phonons' mean energy, and far softer ones the atoms' motion, so that Huang–Rhys factor can't be trusted. The electron is taken from its band's edge, though by this method it first traps itself in this crystal, by 0.75 eV, which would lower the zero-phonon line by as much. In our tests in GaN, this method's emission peaks were 0.15 to 0.9 eV too low.", "At a charge of +2, but for the move of the valence-band top to HSE06's, holes are bound hardly more deeply than in the perfect crystal, if at all, and may lie on the host. So that charge isn't counted. The closed shell at a charge of +1 came out unstable beside a stable open one, from whose structure it wasn't started. So a lower form or spin of it may have been missed, and its energy and levels aren't settled. By this method a hole also traps itself in the perfect crystal, by 0.89 eV, so no more than the rest of its depth binds it to the defect. Whether a charge more positive than +1 is stable isn't known, since that turns on an energy that this method can't give.", "These numbers aren't settled, and are only for information. The charges that came out stable are +2, 0 and −1. With the Fermi level at the valence-band top, the formation energy came out at 0.84 eV at a charge of +2 and 1.66 eV at +1. Counted from the valence-band top, the runs put the level (+2/0) at 0.70 eV.", "O₂ is taken as no richer than at 1000 K and 1 bar, and all else is at 0 K. With the Fermi level less than 0.93 eV below the conduction-band bottom its energy is below zero, so it would form until it had pushed the Fermi level back.", "Its structure at a charge of +1 isn't described here, and may differ by bonds that are broken or made. Only the nearest neighbours are listed, so longer bonds may be left out. HSE06 often makes so wide a gap too narrow, by a few tenths of an eV or, in the widest, by over 2 eV, so levels may lie further from one edge or both than is given, and one just inside the true gap may be missed. The edges' error also passes into the formation energies of charged states, and of those with a shallow or localised carrier."]}, "run_times": {"this_property": ["Our DFT code, r²SCAN single point (30 atoms, 24 k-points): 8 s on 16 vCPUs (Intel Xeon).", "Our DFT code, HSE06 single point with band energies (30 atoms, 12 k-points, bands at 4 k-points): 5.0 min on 16 vCPUs (Intel Xeon).", "Our DFT code, r²SCAN single point with band energies (30 atoms, 50 k-points, bands at 4 k-points): 22 s on 16 vCPUs (Intel Xeon).", "Our DFT code, r²SCAN DFPT Γ-point phonons, permittivity and Born charges with their ground state (30 atoms, 24 k-points, further k-points of its own for the field's response): 2.7 min on 16 vCPUs (AMD EPYC).", "pydefect, finite-size charge corrections, 31 runs: 2 to 6 s each on 4 vCPUs, summing to 78 s.", "Our DFT code, r²SCAN single point, 7 runs (90 atoms, 1 k-point): from 45 s (charged cell) to 2.6 min (spin-polarised, charged cell) on 4 vCPUs (Intel Xeon), summing to 8.8 min.", "Our DFT code, r²SCAN single point with band energies (30 atoms, 50 k-points, bands at 13 k-points): 2.0 min on 4 vCPUs (Intel Xeon).", "Its runs, timed or not, include those on the perfect crystal, and any on an element, but not those behind its hull of competing phases."]}}